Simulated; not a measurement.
{"material": "amorphous Ti₀.₉Ga₀.₁O₁.₉₅ on GaN", "family": "amorphous insulators on GaN and silicon carbide", "design": {"channel": "GaN", "host": "Ti", "guest": "Ga", "share": 0.1, "nitrogen": 0}, "what": "one periodic stack of amorphous Ti₀.₉Ga₀.₁O₁.₉₅ and GaN(0001), with two interfaces", "formula": "Ga124Ti34H18N120O83", "method": "Quenched from the melt with the learned potential PET-MAD, and partly relaxed in r²SCAN with the channel's inner planes held. The barriers use this stack's line-up, HSE06 edges for the channel, and dielectric-dependent PBE0 edges for the vibrating glass. The channel is two mirrored halves, whose backs are capped with hydrogen and face each other across a gap.", "check_against_measurements": {"summary": "Barriers for holes were compared with 18 photoemission values from three groups, mostly of simple oxides on GaN. A change of insulator within one group's values was 0.63 eV off, against 1.03 eV for predicting no change, but among the metal oxides alone it was hardly better than predicting no change. Barriers for electrons failed the same check (1.6 eV off, no better than no change), and oxynitrides, the interface's own dipole and the other properties are unchecked.", "properties": {"barrier for holes": {"bar": "missed, with an error in a change of 0.63 eV, where 0.5 was allowed and predicting no change gives 1.03", "least_change_taken_as_resolved": "0.65 eV"}}, "failed": {"barrier for electrons": "an error in a change of 1.63 eV, against a bar of 0.50 and 1.60 for predicting no change"}}, "known_limit": "Against 12 measured cases on GaN and SiC, ten of this method's conduction edges were within about 0.8 eV, as often high as low. MgO's was about 3 eV too low, and that of an oxide of Al and Ti 1.5 eV too high. So a change in the barrier for electrons between insulators was no better than predicting none.", "caveats": ["By our own rule, a cell is partly crystallised if its cations' strongest Bragg peak is over half a perfect crystal's. Glassy ones have 0.15 to 0.4 of it, and some lie between.", "The hybrid's gaps of these glasses can miss those of real films by about 2 eV either way. Silica's is 9.9 eV against a measured 8.9 (Afanas'ev and Stesmans, 2000), and MgO's barriers on GaN are 2.3 eV for holes and 0.1 for electrons, against a measured 1.2 and 2.8 (Supardan and colleagues, 2019)."], "against_photoemission": "This very pair wasn't compared. In the check's TiO₂ on GaN, the insulator's conduction edge over the channel's valence edge is 0.53 eV above one group's measured value, and the barrier for holes is 0.34 eV above one group's measured value. This design may miss by another amount.", "quench_ps": 13.8, "partly_crystallised": false, "strongest_bragg_peak_of_the_cations": 0.195, "barriers_ev": {"electrons": 0.392, "holes": 1.224}, "r2scan_gap_at_one_k_point_ev": 2.104, "largest_force_left_ev_angstrom": 0.133, "structure_from_learned_potential": {"lattice_angstrom": [[9.567, 5.524, 0.0], [-9.567, 5.524, 0.0], [0.0, 0.0, 46.242]], "sites_fractional": [["Ga", 0.9953, 0.501, 0.6087], ["Ga", 0.1626, 0.8286, 0.6052], ["Ga", 0.9989, 0.9984, 0.605], ["Ga", 0.1628, 0.3314, 0.6064], ["Ga", 0.3299, 0.6625, 0.6063], ["Ga", 0.3364, 0.1741, 0.604], ["Ga", 0.5034, 0.5003, 0.6066], ["Ga", 0.6637, 0.8354, 0.6075], ["Ga", 0.4965, 0.9999, 0.6094], ["Ga", 0.666, 0.3302, 0.6028], ["Ga", 0.8328, 0.6715, 0.6079], ["Ga", 0.8304, 0.1654, 0.6082], ["N", 0.1636, 0.6616, 0.5926], ["N", 0.3316, 0.0007, 0.5943], ["N", 0.1648, 0.1655, 0.5915], ["N", 0.3339, 0.4964, 0.5933], ["N", 0.4958, 0.8332, 0.5938], ["N", 0.5023, 0.3371, 0.5904], ["N", 0.6663, 0.6709, 0.5931], ["N", 0.8319, 0.9999, 0.5934], ["N", 0.6637, 0.1601, 0.5922], ["N", 0.8312, 0.5039, 0.5932], ["N", 0.9979, 0.8322, 0.5916], ["N", 0.9951, 0.334, 0.594], ["Ga", 0.1659, 0.6651, 0.5506], ["Ga", 0.3338, 1.0, 0.5511], ["Ga", 0.1662, 0.1665, 0.55], ["Ga", 0.3337, 0.4992, 0.5509], ["Ga", 0.4997, 0.8337, 0.5513], ["Ga", 0.5003, 0.3345, 0.5493], ["Ga", 0.667, 0.6675, 0.551], ["Ga", 0.8328, 0.0, 0.5509], ["Ga", 0.6662, 0.1645, 0.5505], ["Ga", 0.834, 0.5016, 0.5508], ["Ga", 0.9993, 0.8329, 0.5501], ["Ga", 0.9987, 0.3334, 0.5514], ["N", 0.0, 0.5, 0.5368], ["N", 0.1667, 0.8333, 0.5368], ["N", 0.0, 0.0, 0.5368], ["N", 0.1667, 0.3333, 0.5368], ["N", 0.3333, 0.6667, 0.5368], ["N", 0.3333, 0.1667, 0.5368], ["N", 0.5, 0.5, 0.5368], ["N", 0.6667, 0.8333, 0.5368], ["N", 0.5, 0.0, 0.5368], ["N", 0.6667, 0.3333, 0.5368], ["N", 0.8333, 0.6667, 0.5368], ["N", 0.8333, 0.1667, 0.5368], ["Ga", 0.0, 0.5, 0.4944], ["Ga", 0.1667, 0.8333, 0.4944], ["Ga", 0.0, 0.0, 0.4944], ["Ga", 0.1667, 0.3333, 0.4944], ["Ga", 0.3333, 0.6667, 0.4944], ["Ga", 0.3333, 0.1667, 0.4944], ["Ga", 0.5, 0.5, 0.4944], ["Ga", 0.6667, 0.8333, 0.4944], ["Ga", 0.5, 0.0, 0.4944], ["Ga", 0.6667, 0.3333, 0.4944], ["Ga", 0.8333, 0.6667, 0.4944], ["Ga", 0.8333, 0.1667, 0.4944], ["N", 0.1667, 0.6667, 0.4806], ["N", 0.3333, 1.0, 0.4806], ["N", 0.1667, 0.1667, 0.4806], ["N", 0.3333, 0.5, 0.4806], ["N", 0.5, 0.8333, 0.4806], ["N", 0.5, 0.3333, 0.4806], ["N", 0.6667, 0.6667, 0.4806], ["N", 0.8333, 1.0, 0.4806], ["N", 0.6667, 0.1667, 0.4806], ["N", 0.8333, 0.5, 0.4806], ["N", 0.0, 0.8333, 0.4806], ["N", 1.0, 0.3333, 0.4806], ["Ga", 0.1667, 0.6667, 0.4383], ["Ga", 0.3333, 1.0, 0.4383], ["Ga", 0.1667, 0.1667, 0.4383], ["Ga", 0.3333, 0.5, 0.4383], ["Ga", 0.5, 0.8333, 0.4383], ["Ga", 0.5, 0.3333, 0.4383], ["Ga", 0.6667, 0.6667, 0.4383], ["Ga", 0.8333, 1.0, 0.4383], ["Ga", 0.6667, 0.1667, 0.4383], ["Ga", 0.8333, 0.5, 0.4383], ["Ga", 0.0, 0.8333, 0.4383], ["Ga", 1.0, 0.3333, 0.4383], ["N", 0.0, 0.5, 0.4244], ["N", 0.1667, 0.8333, 0.4244], ["N", 0.0, 0.0, 0.4244], ["N", 0.1667, 0.3333, 0.4244], ["N", 0.3333, 0.6667, 0.4244], ["N", 0.3333, 0.1667, 0.4244], ["N", 0.5, 0.5, 0.4244], ["N", 0.6667, 0.8333, 0.4244], ["N", 0.5, 0.0, 0.4244], ["N", 0.6667, 0.3333, 0.4244], ["N", 0.8333, 0.6667, 0.4244], ["N", 0.8333, 0.1667, 0.4244], ["Ga", 0.0, 0.5, 0.3821], ["Ga", 0.1667, 0.8333, 0.3821], ["Ga", 0.0, 0.0, 0.3821], ["Ga", 0.1667, 0.3333, 0.3821], ["Ga", 0.3333, 0.6667, 0.3821], ["Ga", 0.3333, 0.1667, 0.3821], ["Ga", 0.5, 0.5, 0.3821], ["Ga", 0.6667, 0.8333, 0.3821], ["Ga", 0.5, 0.0, 0.3821], ["Ga", 0.6667, 0.3333, 0.3821], ["Ga", 0.8333, 0.6667, 0.3821], ["Ga", 0.8333, 0.1667, 0.3821], ["N", 0.1667, 0.6667, 0.3683], ["N", 0.3333, 1.0, 0.3683], ["N", 0.1667, 0.1667, 0.3683], ["N", 0.3333, 0.5, 0.3683], ["N", 0.5, 0.8333, 0.3683], ["N", 0.5, 0.3333, 0.3683], ["N", 0.6667, 0.6667, 0.3683], ["N", 0.8333, 1.0, 0.3683], ["N", 0.6667, 0.1667, 0.3683], ["N", 0.8333, 0.5, 0.3683], ["N", 0.0, 0.8333, 0.3683], ["N", 1.0, 0.3333, 0.3683], ["H", 0.3333, 1.0, 0.3462], ["H", 0.1667, 0.1667, 0.3462], ["H", 0.3333, 0.5, 0.3462], ["H", 0.5, 0.8333, 0.3462], ["H", 0.6667, 0.6667, 0.3462], ["H", 0.6667, 0.1667, 0.3462], ["H", 0.8333, 0.5, 0.3462], ["H", 0.0, 0.8333, 0.3462], ["H", 1.0, 0.3333, 0.3462], ["Ga", 0.9982, 0.4997, 0.0028], ["Ga", 0.1627, 0.8342, 0.9981], ["Ga", 0.9966, 0.9969, 0.9997], ["Ga", 0.1652, 0.3304, 0.9999], ["Ga", 0.3336, 0.6695, 0.0009], ["Ga", 0.3308, 0.165, 0.9972], ["Ga", 0.4943, 0.5005, 0.0002], ["Ga", 0.6641, 0.8313, 0.0017], ["Ga", 0.4987, 0.999, 0.9997], ["Ga", 0.6649, 0.3304, 0.0012], ["Ga", 0.8308, 0.665, 0.0029], ["Ga", 0.8301, 0.1646, 0.9989], ["N", 0.1662, 0.6705, 0.0137], ["N", 0.3311, 0.9996, 0.0126], ["N", 0.165, 0.1637, 0.0131], ["N", 0.3262, 0.499, 0.0148], ["N", 0.4992, 0.8342, 0.0148], ["N", 0.4963, 0.3322, 0.0126], ["N", 0.6626, 0.6643, 0.0145], ["N", 0.8321, 0.0, 0.0141], ["N", 0.6651, 0.1633, 0.0144], ["N", 0.8288, 0.4972, 0.0152], ["N", 0.9991, 0.8332, 0.0148], ["N", 0.9976, 0.3294, 0.0134], ["Ga", 0.1674, 0.6684, 0.056], ["Ga", 0.3329, 0.0001, 0.0552], ["Ga", 0.1669, 0.1661, 0.0555], ["Ga", 0.3321, 0.4998, 0.0563], ["Ga", 0.4999, 0.8338, 0.0564], ["Ga", 0.4989, 0.3328, 0.0554], ["Ga", 0.6657, 0.6663, 0.0565], ["Ga", 0.8337, 0.0005, 0.056], ["Ga", 0.6667, 0.1656, 0.0562], ["Ga", 0.8323, 0.4994, 0.0569], ["Ga", 0.001, 0.8341, 0.0563], ["Ga", 0.9997, 0.3318, 0.0559], ["N", 0.0, 0.5, 0.07], ["N", 0.1667, 0.8333, 0.07], ["N", 0.0, 0.0, 0.07], ["N", 0.1667, 0.3333, 0.07], ["N", 0.3333, 0.6667, 0.07], ["N", 0.3333, 0.1667, 0.07], ["N", 0.5, 0.5, 0.07], ["N", 0.6667, 0.8333, 0.07], ["N", 0.5, 0.0, 0.07], ["N", 0.6667, 0.3333, 0.07], ["N", 0.8333, 0.6667, 0.07], ["N", 0.8333, 0.1667, 0.07], ["Ga", 0.0, 0.5, 0.1123], ["Ga", 0.1667, 0.8333, 0.1123], ["Ga", 0.0, 0.0, 0.1123], ["Ga", 0.1667, 0.3333, 0.1123], ["Ga", 0.3333, 0.6667, 0.1123], ["Ga", 0.3333, 0.1667, 0.1123], ["Ga", 0.5, 0.5, 0.1123], ["Ga", 0.6667, 0.8333, 0.1123], ["Ga", 0.5, 0.0, 0.1123], ["Ga", 0.6667, 0.3333, 0.1123], ["Ga", 0.8333, 0.6667, 0.1123], ["Ga", 0.8333, 0.1667, 0.1123], ["N", 0.1667, 0.6667, 0.1262], ["N", 0.3333, 1.0, 0.1262], ["N", 0.1667, 0.1667, 0.1262], ["N", 0.3333, 0.5, 0.1262], ["N", 0.5, 0.8333, 0.1262], ["N", 0.5, 0.3333, 0.1262], ["N", 0.6667, 0.6667, 0.1262], ["N", 0.8333, 1.0, 0.1262], ["N", 0.6667, 0.1667, 0.1262], ["N", 0.8333, 0.5, 0.1262], ["N", 0.0, 0.8333, 0.1262], ["N", 1.0, 0.3333, 0.1262], ["Ga", 0.1667, 0.6667, 0.1685], ["Ga", 0.3333, 1.0, 0.1685], ["Ga", 0.1667, 0.1667, 0.1685], ["Ga", 0.3333, 0.5, 0.1685], ["Ga", 0.5, 0.8333, 0.1685], ["Ga", 0.5, 0.3333, 0.1685], ["Ga", 0.6667, 0.6667, 0.1685], ["Ga", 0.8333, 1.0, 0.1685], ["Ga", 0.6667, 0.1667, 0.1685], ["Ga", 0.8333, 0.5, 0.1685], ["Ga", 0.0, 0.8333, 0.1685], ["Ga", 1.0, 0.3333, 0.1685], ["N", 0.0, 0.5, 0.1823], ["N", 0.1667, 0.8333, 0.1823], ["N", 0.0, 0.0, 0.1823], ["N", 0.1667, 0.3333, 0.1823], ["N", 0.3333, 0.6667, 0.1823], ["N", 0.3333, 0.1667, 0.1823], ["N", 0.5, 0.5, 0.1823], ["N", 0.6667, 0.8333, 0.1823], ["N", 0.5, 0.0, 0.1823], ["N", 0.6667, 0.3333, 0.1823], ["N", 0.8333, 0.6667, 0.1823], ["N", 0.8333, 0.1667, 0.1823], ["Ga", 0.0, 0.5, 0.2247], ["Ga", 0.1667, 0.8333, 0.2247], ["Ga", 0.0, 0.0, 0.2247], ["Ga", 0.1667, 0.3333, 0.2247], ["Ga", 0.3333, 0.6667, 0.2247], ["Ga", 0.3333, 0.1667, 0.2247], ["Ga", 0.5, 0.5, 0.2247], ["Ga", 0.6667, 0.8333, 0.2247], ["Ga", 0.5, 0.0, 0.2247], ["Ga", 0.6667, 0.3333, 0.2247], ["Ga", 0.8333, 0.6667, 0.2247], ["Ga", 0.8333, 0.1667, 0.2247], ["N", 0.1667, 0.6667, 0.2385], ["N", 0.3333, 1.0, 0.2385], ["N", 0.1667, 0.1667, 0.2385], ["N", 0.3333, 0.5, 0.2385], ["N", 0.5, 0.8333, 0.2385], ["N", 0.5, 0.3333, 0.2385], ["N", 0.6667, 0.6667, 0.2385], ["N", 0.8333, 1.0, 0.2385], ["N", 0.6667, 0.1667, 0.2385], ["N", 0.8333, 0.5, 0.2385], ["N", 0.0, 0.8333, 0.2385], ["N", 1.0, 0.3333, 0.2385], ["H", 0.3333, 1.0, 0.2606], ["H", 0.1667, 0.1667, 0.2606], ["H", 0.3333, 0.5, 0.2606], ["H", 0.5, 0.8333, 0.2606], ["H", 0.6667, 0.6667, 0.2606], ["H", 0.6667, 0.1667, 0.2606], ["H", 0.8333, 0.5, 0.2606], ["H", 0.0, 0.8333, 0.2606], ["H", 1.0, 0.3333, 0.2606], ["Ti", 0.7964, 0.975, 0.9397], ["Ti", 0.432, 0.3289, 0.773], ["O", 0.4919, 0.6197, 0.6906], ["O", 0.5602, 0.5127, 0.6459], ["Ti", 0.2136, 0.222, 0.9312], ["Ti", 0.648, 0.2863, 0.7221], ["O", 0.8501, 0.8569, 0.9159], ["O", 0.9159, 0.1024, 0.7961], ["O", 0.8142, 0.1447, 0.9582], ["Ti", 0.3316, 0.6262, 0.6821], ["O", 0.3382, 0.3835, 0.9135], ["Ti", 0.9684, 0.8054, 0.9411], ["O", 0.2462, 0.1496, 0.7516], ["O", 0.9534, 0.6444, 0.9143], ["O", 0.4703, 0.4641, 0.7453], ["O", 0.7185, 0.7051, 0.7557], ["O", 0.0412, 0.2449, 0.7383], ["O", 0.1408, 0.8521, 0.9581], ["Ti", 0.3866, 0.0136, 0.6844], ["O", 0.625, 0.5033, 0.8967], ["Ga", 0.2458, 0.8348, 0.8129], ["O", 0.3215, 0.356, 0.7986], ["O", 0.3143, 0.1499, 0.9568], ["O", 0.8193, 0.3621, 0.9138], ["O", 0.9541, 0.9486, 0.7519], ["O", 0.7893, 0.1257, 0.6472], ["O", 0.9501, 0.9345, 0.8574], ["O", 0.3059, 0.6246, 0.645], ["O", 0.7169, 0.959, 0.7032], ["Ti", 0.7904, 0.5154, 0.8909], ["O", 0.7342, 0.4543, 0.7439], ["O", 0.9921, 0.419, 0.772], ["O", 0.945, 0.4838, 0.6474], ["O", 0.9497, 0.694, 0.7571], ["Ti", 0.8915, 0.5149, 0.681], ["O", 0.6033, 0.4244, 0.794], ["O", 0.6652, 0.2944, 0.9626], ["O", 0.0219, 0.9958, 0.6451], ["O", 0.3688, 0.4742, 0.8563], ["Ti", 0.476, 0.8388, 0.9337], ["O", 0.7424, 0.2117, 0.7421], ["O", 0.8077, 0.7922, 0.8078], ["Ti", 0.06, 0.4172, 0.7296], ["O", 0.3697, 0.1348, 0.7951], ["O", 0.6608, 0.9816, 0.9171], ["Ti", 0.3487, 0.0253, 0.9293], ["O", 0.8009, 0.4275, 0.8587], ["O", 0.4894, 0.9922, 0.9594], ["O", 0.5919, 0.0906, 0.6988], ["O", 0.6189, 0.2776, 0.6406], ["Ti", 0.757, 0.5718, 0.772], ["Ti", 0.0963, 0.1167, 0.7295], ["Ga", 0.7976, 0.8072, 0.8786], ["O", 0.4824, 0.977, 0.6502], ["O", 0.66, 0.8474, 0.9618], ["Ga", 0.6686, 0.6871, 0.6657], ["O", 0.1816, 0.3236, 0.9595], ["O", 0.3505, 0.6896, 0.961], ["O", 0.8476, 0.6732, 0.8652], ["O", 0.8664, 0.573, 0.8063], ["Ti", 0.3745, 0.1225, 0.8336], ["O", 0.5051, 0.2233, 0.7488], ["O", 0.6485, 0.8308, 0.6483], ["Ti", 0.0025, 0.5055, 0.9274], ["O", 0.7826, 0.267, 0.8122], ["O", 0.233, 0.1698, 0.8492], ["Ti", 0.4956, 0.5608, 0.8861], ["O", 0.354, 0.2424, 0.6421], ["O", 0.3547, 0.797, 0.6963], ["O", 0.0997, 0.8639, 0.822], ["O", 0.2492, 0.8587, 0.7726], ["O", 0.9729, 0.6982, 0.696], ["O", 0.5166, 0.1519, 0.9153], ["Ti", 0.9227, 0.7608, 0.8297], ["Ti", 0.3286, 0.5204, 0.9399], ["O", 0.97, 0.9781, 0.9599], ["Ti", 0.9011, 0.7849, 0.7255], ["Ti", 0.659, 0.0288, 0.734], ["Ti", 0.6575, 0.9996, 0.669], ["O", 0.1582, 0.5047, 0.9209], ["O", 0.1344, 0.2875, 0.6446], ["Ti", 0.8293, 0.9265, 0.7803], ["O", 0.4809, 0.9671, 0.7505], ["O", 0.0808, 0.3367, 0.8276], ["Ti", 0.2457, 0.3384, 0.8338], ["O", 0.6914, 0.9369, 0.7642], ["O", 0.0658, 0.1574, 0.9063], ["O", 0.4621, 0.2101, 0.6929], ["O", 0.7331, 0.7067, 0.7042], ["O", 0.8422, 0.6832, 0.9634], ["O", 0.2178, 0.0391, 0.906], ["O", 0.3524, 0.8656, 0.9151], ["Ti", 0.0334, 0.8444, 0.6657], ["O", 0.1906, 0.2108, 0.6974], ["O", 0.7008, 0.4279, 0.6883], ["Ti", 0.5355, 0.3383, 0.6627], ["Ti", 0.052, 0.6115, 0.7764], ["Ti", 0.1767, 0.1666, 0.6604], ["Ti", 0.716, 0.3766, 0.8246], ["Ti", 0.9435, 0.2752, 0.8006], ["O", 0.6176, 0.7185, 0.8683], ["Ti", 0.3352, 0.7925, 0.7371], ["O", 0.2872, 0.9522, 0.7207], ["O", 0.1562, 0.6462, 0.8077], ["O", 0.4546, 0.6629, 0.9138], ["Ti", 0.6829, 0.1992, 0.9348], ["O", 0.4443, 0.7097, 0.7413], ["O", 0.9223, 0.4115, 0.7076], ["Ga", 0.1015, 0.0607, 0.8783], ["O", 0.1943, 0.4822, 0.7022], ["O", 0.5433, 0.2637, 0.8414], ["O", 0.0144, 0.939, 0.7032], ["O", 0.8405, 0.713, 0.6479], ["Ti", 0.3428, 0.0416, 0.7557], ["O", 0.4594, 0.5169, 0.9628], ["O", 0.9862, 0.501, 0.9643], ["O", 0.11, 0.7743, 0.6428], ["Ti", 0.5559, 0.6396, 0.73], ["O", 0.1595, 0.6235, 0.7437], ["O", 0.3736, 0.9602, 0.8373], ["O", 0.2353, 0.004, 0.6682]]}, "structure_after_r2scan": {"lattice_angstrom": [[9.567, 5.524, 0.0], [-9.567, 5.524, 0.0], [0.0, 0.0, 46.242]], "sites_fractional": [["Ga", 0.9988, 0.5019, 0.6084], ["Ga", 0.1666, 0.8296, 0.605], ["Ga", 0.0035, 0.9997, 0.6052], ["Ga", 0.1668, 0.3329, 0.6066], ["Ga", 0.3342, 0.6635, 0.6067], ["Ga", 0.3402, 0.1753, 0.6041], ["Ga", 0.5084, 0.5015, 0.6069], ["Ga", 0.6672, 0.8361, 0.6072], ["Ga", 0.5005, 0.0009, 0.6094], ["Ga", 0.6696, 0.3312, 0.6025], ["Ga", 0.8371, 0.6735, 0.6078], ["Ga", 0.8337, 0.1661, 0.6078], ["N", 0.1677, 0.6623, 0.5927], ["N", 0.3354, 0.002, 0.5943], ["N", 0.1688, 0.1673, 0.5916], ["N", 0.338, 0.4977, 0.5936], ["N", 0.4993, 0.8342, 0.5938], ["N", 0.5059, 0.3382, 0.5905], ["N", 0.67, 0.6719, 0.5931], ["N", 0.836, 0.0007, 0.5934], ["N", 0.667, 0.1608, 0.5921], ["N", 0.8349, 0.5052, 0.5932], ["N", 0.002, 0.8337, 0.5916], ["N", 0.9989, 0.3347, 0.5941], ["Ga", 0.1665, 0.6652, 0.5507], ["Ga", 0.3343, 0.0002, 0.5511], ["Ga", 0.1666, 0.1668, 0.5501], ["Ga", 0.3342, 0.4995, 0.5511], ["Ga", 0.5, 0.8338, 0.5513], ["Ga", 0.5006, 0.3347, 0.5493], ["Ga", 0.6674, 0.6676, 0.5509], ["Ga", 0.8334, 0.0001, 0.551], ["Ga", 0.6664, 0.1645, 0.5504], ["Ga", 0.8345, 0.502, 0.5508], ["Ga", 0.9996, 0.8331, 0.5501], ["Ga", 0.9994, 0.3336, 0.5513], ["N", 0.0, 0.5, 0.5368], ["N", 0.1667, 0.8333, 0.5368], ["N", 0.0, 0.0, 0.5368], ["N", 0.1667, 0.3333, 0.5368], ["N", 0.3333, 0.6667, 0.5368], ["N", 0.3333, 0.1667, 0.5368], ["N", 0.5, 0.5, 0.5368], ["N", 0.6667, 0.8333, 0.5368], ["N", 0.5, 0.0, 0.5368], ["N", 0.6667, 0.3333, 0.5368], ["N", 0.8333, 0.6667, 0.5368], ["N", 0.8333, 0.1667, 0.5368], ["Ga", 0.0, 0.5, 0.4944], ["Ga", 0.1667, 0.8333, 0.4944], ["Ga", 0.0, 0.0, 0.4944], ["Ga", 0.1667, 0.3333, 0.4944], ["Ga", 0.3333, 0.6667, 0.4944], ["Ga", 0.3333, 0.1667, 0.4944], ["Ga", 0.5, 0.5, 0.4944], ["Ga", 0.6667, 0.8333, 0.4944], ["Ga", 0.5, 0.0, 0.4944], ["Ga", 0.6667, 0.3333, 0.4944], ["Ga", 0.8333, 0.6667, 0.4944], ["Ga", 0.8333, 0.1667, 0.4944], ["N", 0.1667, 0.6667, 0.4806], ["N", 0.3333, 1.0, 0.4806], ["N", 0.1667, 0.1667, 0.4806], ["N", 0.3333, 0.5, 0.4806], ["N", 0.5, 0.8333, 0.4806], ["N", 0.5, 0.3333, 0.4806], ["N", 0.6667, 0.6667, 0.4806], ["N", 0.8333, 1.0, 0.4806], ["N", 0.6667, 0.1667, 0.4806], ["N", 0.8333, 0.5, 0.4806], ["N", 0.0, 0.8333, 0.4806], ["N", 1.0, 0.3333, 0.4806], ["Ga", 0.1667, 0.6667, 0.4383], ["Ga", 0.3333, 1.0, 0.4383], ["Ga", 0.1667, 0.1667, 0.4383], ["Ga", 0.3333, 0.5, 0.4383], ["Ga", 0.5, 0.8333, 0.4383], ["Ga", 0.5, 0.3333, 0.4383], ["Ga", 0.6667, 0.6667, 0.4383], ["Ga", 0.8333, 1.0, 0.4383], ["Ga", 0.6667, 0.1667, 0.4383], ["Ga", 0.8333, 0.5, 0.4383], ["Ga", 0.0, 0.8333, 0.4383], ["Ga", 1.0, 0.3333, 0.4383], ["N", 0.0, 0.5, 0.4244], ["N", 0.1667, 0.8333, 0.4244], ["N", 0.0, 0.0, 0.4244], ["N", 0.1667, 0.3333, 0.4244], ["N", 0.3333, 0.6667, 0.4244], ["N", 0.3333, 0.1667, 0.4244], ["N", 0.5, 0.5, 0.4244], ["N", 0.6667, 0.8333, 0.4244], ["N", 0.5, 0.0, 0.4244], ["N", 0.6667, 0.3333, 0.4244], ["N", 0.8333, 0.6667, 0.4244], ["N", 0.8333, 0.1667, 0.4244], ["Ga", 0.0, 0.5, 0.3821], ["Ga", 0.1667, 0.8333, 0.3821], ["Ga", 0.0, 0.0, 0.3821], ["Ga", 0.1667, 0.3333, 0.3821], ["Ga", 0.3333, 0.6667, 0.3821], ["Ga", 0.3333, 0.1667, 0.3821], ["Ga", 0.5, 0.5, 0.3821], ["Ga", 0.6667, 0.8333, 0.3821], ["Ga", 0.5, 0.0, 0.3821], ["Ga", 0.6667, 0.3333, 0.3821], ["Ga", 0.8333, 0.6667, 0.3821], ["Ga", 0.8333, 0.1667, 0.3821], ["N", 0.1667, 0.6667, 0.3683], ["N", 0.3333, 1.0, 0.3683], ["N", 0.1667, 0.1667, 0.3683], ["N", 0.3333, 0.5, 0.3683], ["N", 0.5, 0.8333, 0.3683], ["N", 0.5, 0.3333, 0.3683], ["N", 0.6667, 0.6667, 0.3683], ["N", 0.8333, 1.0, 0.3683], ["N", 0.6667, 0.1667, 0.3683], ["N", 0.8333, 0.5, 0.3683], ["N", 0.0, 0.8333, 0.3683], ["N", 1.0, 0.3333, 0.3683], ["H", 0.3333, 1.0, 0.3462], ["H", 0.1667, 0.1667, 0.3462], ["H", 0.3333, 0.5, 0.3462], ["H", 0.5, 0.8333, 0.3462], ["H", 0.6667, 0.6667, 0.3462], ["H", 0.6667, 0.1667, 0.3462], ["H", 0.8333, 0.5, 0.3462], ["H", 0.0, 0.8333, 0.3462], ["H", 1.0, 0.3333, 0.3462], ["Ga", 0.9994, 0.5004, 0.0028], ["Ga", 0.1624, 0.8344, 0.9984], ["Ga", 0.9966, 0.997, 0.0002], ["Ga", 0.1672, 0.3316, 0.9994], ["Ga", 0.3342, 0.6701, 0.0007], ["Ga", 0.3324, 0.1653, 0.9973], ["Ga", 0.496, 0.5017, 0.0002], ["Ga", 0.6644, 0.8319, 0.0018], ["Ga", 0.499, 0.9993, 0.9998], ["Ga", 0.6664, 0.3313, 0.001], ["Ga", 0.8311, 0.6654, 0.0027], ["Ga", 0.8311, 0.1652, 0.9991], ["N", 0.1672, 0.6711, 0.0137], ["N", 0.3316, 1.0, 0.0127], ["N", 0.1664, 0.1645, 0.0128], ["N", 0.3277, 0.5, 0.0146], ["N", 0.4996, 0.8348, 0.0147], ["N", 0.4978, 0.3329, 0.0125], ["N", 0.6637, 0.6655, 0.0146], ["N", 0.8322, 0.0006, 0.0142], ["N", 0.6658, 0.164, 0.0143], ["N", 0.8304, 0.498, 0.015], ["N", 0.9989, 0.8333, 0.0149], ["N", 0.9993, 0.3301, 0.0132], ["Ga", 0.1676, 0.6685, 0.056], ["Ga", 0.3329, 0.0001, 0.0553], ["Ga", 0.1671, 0.1664, 0.0554], ["Ga", 0.3321, 0.4999, 0.0562], ["Ga", 0.4998, 0.8339, 0.0565], ["Ga", 0.4991, 0.3329, 0.0554], ["Ga", 0.6659, 0.6664, 0.0565], ["Ga", 0.8336, 0.0006, 0.0561], ["Ga", 0.6667, 0.1657, 0.0561], ["Ga", 0.8325, 0.4996, 0.0568], ["Ga", 0.0007, 0.8339, 0.0564], ["Ga", 0.0001, 0.3319, 0.0558], ["N", 0.0, 0.5, 0.07], ["N", 0.1667, 0.8333, 0.07], ["N", 0.0, 0.0, 0.07], ["N", 0.1667, 0.3333, 0.07], ["N", 0.3333, 0.6667, 0.07], ["N", 0.3333, 0.1667, 0.07], ["N", 0.5, 0.5, 0.07], ["N", 0.6667, 0.8333, 0.07], ["N", 0.5, 0.0, 0.07], ["N", 0.6667, 0.3333, 0.07], ["N", 0.8333, 0.6667, 0.07], ["N", 0.8333, 0.1667, 0.07], ["Ga", 0.0, 0.5, 0.1123], ["Ga", 0.1667, 0.8333, 0.1123], ["Ga", 0.0, 0.0, 0.1123], ["Ga", 0.1667, 0.3333, 0.1123], ["Ga", 0.3333, 0.6667, 0.1123], ["Ga", 0.3333, 0.1667, 0.1123], ["Ga", 0.5, 0.5, 0.1123], ["Ga", 0.6667, 0.8333, 0.1123], ["Ga", 0.5, 0.0, 0.1123], ["Ga", 0.6667, 0.3333, 0.1123], ["Ga", 0.8333, 0.6667, 0.1123], ["Ga", 0.8333, 0.1667, 0.1123], ["N", 0.1667, 0.6667, 0.1262], ["N", 0.3333, 1.0, 0.1262], ["N", 0.1667, 0.1667, 0.1262], ["N", 0.3333, 0.5, 0.1262], ["N", 0.5, 0.8333, 0.1262], ["N", 0.5, 0.3333, 0.1262], ["N", 0.6667, 0.6667, 0.1262], ["N", 0.8333, 1.0, 0.1262], ["N", 0.6667, 0.1667, 0.1262], ["N", 0.8333, 0.5, 0.1262], ["N", 0.0, 0.8333, 0.1262], ["N", 1.0, 0.3333, 0.1262], ["Ga", 0.1667, 0.6667, 0.1685], ["Ga", 0.3333, 1.0, 0.1685], ["Ga", 0.1667, 0.1667, 0.1685], ["Ga", 0.3333, 0.5, 0.1685], ["Ga", 0.5, 0.8333, 0.1685], ["Ga", 0.5, 0.3333, 0.1685], ["Ga", 0.6667, 0.6667, 0.1685], ["Ga", 0.8333, 1.0, 0.1685], ["Ga", 0.6667, 0.1667, 0.1685], ["Ga", 0.8333, 0.5, 0.1685], ["Ga", 0.0, 0.8333, 0.1685], ["Ga", 1.0, 0.3333, 0.1685], ["N", 0.0, 0.5, 0.1823], ["N", 0.1667, 0.8333, 0.1823], ["N", 0.0, 0.0, 0.1823], ["N", 0.1667, 0.3333, 0.1823], ["N", 0.3333, 0.6667, 0.1823], ["N", 0.3333, 0.1667, 0.1823], ["N", 0.5, 0.5, 0.1823], ["N", 0.6667, 0.8333, 0.1823], ["N", 0.5, 0.0, 0.1823], ["N", 0.6667, 0.3333, 0.1823], ["N", 0.8333, 0.6667, 0.1823], ["N", 0.8333, 0.1667, 0.1823], ["Ga", 0.0, 0.5, 0.2247], ["Ga", 0.1667, 0.8333, 0.2247], ["Ga", 0.0, 0.0, 0.2247], ["Ga", 0.1667, 0.3333, 0.2247], ["Ga", 0.3333, 0.6667, 0.2247], ["Ga", 0.3333, 0.1667, 0.2247], ["Ga", 0.5, 0.5, 0.2247], ["Ga", 0.6667, 0.8333, 0.2247], ["Ga", 0.5, 0.0, 0.2247], ["Ga", 0.6667, 0.3333, 0.2247], ["Ga", 0.8333, 0.6667, 0.2247], ["Ga", 0.8333, 0.1667, 0.2247], ["N", 0.1667, 0.6667, 0.2385], ["N", 0.3333, 1.0, 0.2385], ["N", 0.1667, 0.1667, 0.2385], ["N", 0.3333, 0.5, 0.2385], ["N", 0.5, 0.8333, 0.2385], ["N", 0.5, 0.3333, 0.2385], ["N", 0.6667, 0.6667, 0.2385], ["N", 0.8333, 1.0, 0.2385], ["N", 0.6667, 0.1667, 0.2385], ["N", 0.8333, 0.5, 0.2385], ["N", 0.0, 0.8333, 0.2385], ["N", 1.0, 0.3333, 0.2385], ["H", 0.3333, 1.0, 0.2606], ["H", 0.1667, 0.1667, 0.2606], ["H", 0.3333, 0.5, 0.2606], ["H", 0.5, 0.8333, 0.2606], ["H", 0.6667, 0.6667, 0.2606], ["H", 0.6667, 0.1667, 0.2606], ["H", 0.8333, 0.5, 0.2606], ["H", 0.0, 0.8333, 0.2606], ["H", 1.0, 0.3333, 0.2606], ["Ti", 0.7993, 0.9739, 0.9401], ["Ti", 0.4468, 0.334, 0.7724], ["O", 0.5144, 0.6284, 0.6906], ["O", 0.5718, 0.5146, 0.6459], ["Ti", 0.2297, 0.23, 0.9309], ["Ti", 0.6622, 0.2871, 0.7215], ["O", 0.8555, 0.8602, 0.9159], ["O", 0.9463, 0.1212, 0.796], ["O", 0.8191, 0.1472, 0.9583], ["Ti", 0.3544, 0.6365, 0.6827], ["O", 0.3504, 0.3916, 0.913], ["Ti", 0.9676, 0.8041, 0.942], ["O", 0.2714, 0.1605, 0.7517], ["O", 0.9607, 0.6497, 0.9142], ["O", 0.4947, 0.4731, 0.7451], ["O", 0.7441, 0.7102, 0.7555], ["O", 0.063, 0.2506, 0.7383], ["O", 0.1365, 0.8493, 0.9588], ["Ti", 0.3993, 0.0129, 0.6851], ["O", 0.637, 0.5109, 0.8966], ["Ga", 0.2621, 0.8389, 0.8149], ["O", 0.3397, 0.3641, 0.7983], ["O", 0.3239, 0.1535, 0.9566], ["O", 0.8335, 0.37, 0.9136], ["O", 0.9817, 0.9555, 0.7531], ["O", 0.7997, 0.1307, 0.647], ["O", 0.9703, 0.9408, 0.8579], ["O", 0.3231, 0.6326, 0.6458], ["O", 0.7395, 0.9687, 0.7023], ["Ti", 0.8024, 0.523, 0.8907], ["O", 0.7546, 0.4558, 0.7428], ["O", 0.0168, 0.4291, 0.772], ["O", 0.9572, 0.489, 0.6474], ["O", 0.9716, 0.6971, 0.7567], ["Ti", 0.9104, 0.5208, 0.6816], ["O", 0.6203, 0.4254, 0.793], ["O", 0.6769, 0.3024, 0.9623], ["O", 0.037, 0.0022, 0.645], ["O", 0.3875, 0.4842, 0.8558], ["Ti", 0.4842, 0.8429, 0.934], ["O", 0.7652, 0.2173, 0.7399], ["O", 0.8252, 0.808, 0.8085], ["Ti", 0.0863, 0.4251, 0.7301], ["O", 0.388, 0.1394, 0.7957], ["O", 0.6673, 0.9818, 0.9172], ["Ti", 0.3687, 0.0359, 0.9288], ["O", 0.8222, 0.4377, 0.8587], ["O", 0.493, 0.9947, 0.9596], ["O", 0.6008, 0.0864, 0.6993], ["O", 0.6299, 0.282, 0.6405], ["Ti", 0.7737, 0.5702, 0.7713], ["Ti", 0.1191, 0.123, 0.7298], ["Ga", 0.813, 0.8171, 0.8782], ["O", 0.4944, 0.9827, 0.6501], ["O", 0.6591, 0.8474, 0.9619], ["Ga", 0.6823, 0.6923, 0.6656], ["O", 0.1919, 0.3295, 0.9591], ["O", 0.3548, 0.6913, 0.9608], ["O", 0.8551, 0.678, 0.8647], ["O", 0.8786, 0.5802, 0.8066], ["Ti", 0.3924, 0.1323, 0.8344], ["O", 0.5245, 0.2274, 0.7492], ["O", 0.6577, 0.8345, 0.6481], ["Ti", 0.0146, 0.5133, 0.9271], ["O", 0.8028, 0.2771, 0.8121], ["O", 0.2503, 0.1798, 0.8484], ["Ti", 0.5098, 0.5711, 0.8863], ["O", 0.3647, 0.2417, 0.6424], ["O", 0.3751, 0.8063, 0.6965], ["O", 0.1119, 0.8658, 0.8204], ["O", 0.2712, 0.8605, 0.7741], ["O", 0.9881, 0.7055, 0.696], ["O", 0.5366, 0.1594, 0.9147], ["Ti", 0.9358, 0.7666, 0.8294], ["Ti", 0.337, 0.5258, 0.9399], ["O", 0.9667, 0.9747, 0.9606], ["Ti", 0.9208, 0.7912, 0.7263], ["Ti", 0.6799, 0.0331, 0.7335], ["Ti", 0.6698, 0.0022, 0.6687], ["O", 0.1685, 0.5106, 0.9197], ["O", 0.149, 0.295, 0.6452], ["Ti", 0.859, 0.9445, 0.7812], ["O", 0.5035, 0.9761, 0.7522], ["O", 0.1022, 0.3538, 0.8289], ["Ti", 0.2641, 0.349, 0.8336], ["O", 0.7198, 0.9456, 0.7634], ["O", 0.0813, 0.1604, 0.9064], ["O", 0.4781, 0.2119, 0.693], ["O", 0.7535, 0.7162, 0.7041], ["O", 0.8378, 0.6785, 0.9633], ["O", 0.2455, 0.0561, 0.9044], ["O", 0.3623, 0.8726, 0.9149], ["Ti", 0.0469, 0.8513, 0.666], ["O", 0.2135, 0.2186, 0.6977], ["O", 0.7184, 0.4273, 0.6879], ["Ti", 0.5484, 0.3416, 0.6631], ["Ti", 0.0786, 0.6238, 0.7763], ["Ti", 0.1897, 0.173, 0.6608], ["Ti", 0.7348, 0.3853, 0.8249], ["Ti", 0.9673, 0.2914, 0.8014], ["O", 0.6318, 0.728, 0.8686], ["Ti", 0.3581, 0.8036, 0.738], ["O", 0.3051, 0.9536, 0.7226], ["O", 0.1724, 0.6507, 0.8091], ["O", 0.4644, 0.6698, 0.9138], ["Ti", 0.7006, 0.2097, 0.9349], ["O", 0.4748, 0.7263, 0.7402], ["O", 0.9535, 0.4257, 0.7076], ["Ga", 0.1219, 0.0698, 0.8781], ["O", 0.2232, 0.49, 0.7032], ["O", 0.5616, 0.2728, 0.8419], ["O", 0.0307, 0.9476, 0.7035], ["O", 0.8511, 0.7205, 0.6475], ["Ti", 0.366, 0.0475, 0.7575], ["O", 0.4673, 0.5218, 0.9626], ["O", 0.9981, 0.5041, 0.9641], ["O", 0.1204, 0.7796, 0.6428], ["Ti", 0.5821, 0.65, 0.7301], ["O", 0.1875, 0.6314, 0.7445], ["O", 0.3851, 0.9678, 0.8393], ["O", 0.2466, 0.0042, 0.6698]]}, "definitions": "The barrier for holes is the channel's valence edge less the insulator's, and that for electrons is the insulator's conduction edge less the channel's. By our own rule, the glass's valence edge passes over one filled level for every 20 anions, which in oxides usually puts it 0.2 to 0.7 eV under the highest, and with nitrogen can put it further. Its conduction edge passes over up to as many empty levels that are spread over fewer than ten atoms.", "run_times": ["r²SCAN and HSE06 on the channel's crystal (4 atoms): 11 s on 16 vCPUs (Intel Xeon).", "melt, quench and vibrations of the glass with PET-MAD, 6 runs (106 atoms): 951 to 2,328 s each on 4 vCPUs (AMD EPYC, Intel Xeon).", "r²SCAN relaxation of the glass in the DFT code, 6 runs (106 atoms): 289 to 1,192 s each on 16 vCPUs (AMD EPYC, Intel Xeon).", "levels of the glass in the DFT code, once with HSE06 and twice with dielectric-dependent PBE0, 6 runs (106 atoms): 273 to 682 s each on 16 vCPUs (AMD EPYC, Intel Xeon).", "melt and quench of the insulator on the channel with PET-MAD, 10 runs (289 atoms): 696 to 1,691 s each on 16 vCPUs (AMD EPYC, Intel Xeon).", "r²SCAN relaxation of the stack in the DFT code, 10 runs (379 atoms): 372 to 1,015 s each on 16 vCPUs (AMD EPYC, Intel Xeon)."]}